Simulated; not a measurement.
{"formula": "ZnGa4Al15", "space_group": "P4/mmm", "property": "orbital make-up of the electronic states", "method": {"name": "r²SCAN, with Löwdin's projections of the states", "program": "our DFT code", "known_error": "In our tests on 61 crystals, our DFT code and VASP agreed within 0.05 eV on a centre and 1 point on a share nine times in ten, but another choice of orbitals often changes a share by 10 to 60% of itself, and typically moves a centre by 0.1 eV, or by 0.3 for an early metal's d and 0.7 for a metal's p."}, "notes": ["Our DFT code projects the states on free atoms' orbitals, made orthogonal by Löwdin's method, and our own script averages over energy, so counts and shares are approximate.", "A shell's centre is the mean energy of the middle 80% of its filled states, over all its element's atoms, and its marks are the means around their 10% and 90% points. Its count includes its share of the bonds, so a formally empty shell has one too.", "In our tests against measurement (in arXiv:1505.05245 and arXiv:2007.11150), r²SCAN put the d states of Zn and Cd 1.6 to 3.2 eV too high.", "Energies are from the Fermi level, and states are counted down to −17 eV. A shell may have gaps between its marks, so its centre is a mean and needn't be a level. Weight in a distant band can pull a mark far out, and the centre too.", "Densities of states are of both spins, and are converged to about 5%, except beside narrow peaks and in dips. Those at the Fermi level are averaged over about 0.1 eV, so beside a steep edge they take in its tail.", "The rest of the states lies in shells that aren't named, such as most elements' outer s, or in no orbital, as between the atoms. Most metals' empty p shells aren't projected on, so their neighbours' counts and shares take in part of that weight."], "values": {"filled_shells": {"Zn 3d": {"electrons_per_atom": 9.9, "centre_eV": -7.97, "lower_mark_eV": -8.2, "upper_mark_eV": -7.5}, "Ga 4s": {"electrons_per_atom": 1.1, "centre_eV": -5.99, "lower_mark_eV": -10.6, "upper_mark_eV": -1.2}, "Ga 4p": {"electrons_per_atom": 2.2, "centre_eV": -4.43, "lower_mark_eV": -9.0, "upper_mark_eV": -0.9}, "Al 3p": {"electrons_per_atom": 2.0, "centre_eV": -4.7, "lower_mark_eV": -9.5, "upper_mark_eV": -0.9}}, "states_at_the_fermi_level_per_eV_per_atom": 0.35, "mean_states_per_eV_per_atom_in_ranges_from_the_fermi_level": {"−1.5 to 0 eV": 0.34, "−0.3 to 0 eV": 0.35, "0 to 0.3 eV": 0.38, "0 to 1.5 eV": 0.38}, "shares_at_the_fermi_level_percent": {"Al 3p": 48, "Ga 4p": 12, "Ga 4s": 6, "the rest": 33}, "states_at_the_fermi_level_per_eV_per_atom_of_its_element": {"Zn 3d": 0.018, "Ga 4s": 0.11, "Ga 4p": 0.21, "Al 3p": 0.22}}, "structure": {"cell": {"a": 4.001, "c": 20.024}, "sites": [["Zn", "1a", 0, 0, 0], ["Ga", "2g", 0, 0, 0.1992], ["Ga", "2g", 0, 0, 0.3996], ["Al", "1c", 0.5, 0.5, 0], ["Al", "2e", 0, 0.5, 0.5], ["Al", "2h", 0.5, 0.5, 0.1986], ["Al", "2h", 0.5, 0.5, 0.3994], ["Al", "4i", 0, 0.5, 0.098], ["Al", "4i", 0, 0.5, 0.2991]], "relaxed_in": "r²SCAN", "starting_structure": "a calculated one from the Alexandria database"}, "ground_state": {"method": "r²SCAN", "program": "our DFT code", "energy_above_hull_meV_per_atom": 51, "magnetic_order": "none"}, "notes_on_the_results": {"notes": ["Within 1.5 eV of the Fermi level the density of states, per eV and atom and averaged over about 0.1 eV, is highest (0.39) at the upper end of that range. Within 1.5 eV of the Fermi level it is lowest (0.31) at −1.05 eV."]}, "run_times": {"this_property": ["Our DFT code, r²SCAN single point with density of states (20 atoms, 243 k-points, 1,024-point k-mesh for the density of states): 24 s on 16 vCPUs (AMD EPYC)."]}}